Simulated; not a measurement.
{"material": "NbAu₂ on 4H-SiC(000-1)", "family": "contacts to silicon carbide", "design": {"semiconductor": "4H-SiC", "face": "(000-1)", "contact": "NbAu2"}, "name": "NbAu₂ on 4H-SiC(000-1)", "semiconductor": "4H-SiC", "semiconductor_face": "(000-1)", "contact": "NbAu2", "contact_structure": "relaxed from COD 1510446", "contact_space_group": "P6/mmm", "spin": "none, so any magnetic order is left out", "terminating_element": null, "segregated_element": null, "method": "Periodic cells of alternating semiconductor and contact, each with two interfaces and its own orientation of the contact, which takes the strain. The learned potential PET-MAD chose each cell's endings and arrangement. Our DFT code then relaxed all but the semiconductor's middle in r²SCAN (PAW, 480 eV). A barrier joins r²SCAN's Fermi level to the bulk's HSE06 band edges through the electrostatic potential in that middle, with spin–orbit coupling in the valence edge. It is the named face's, and the interface energy is the mean of that face's and the opposite one's. The interface energy is against the bulk semiconductor and the strained contact, whose strain energy is the learned potential's, at the chemical potentials given, which are in the middle of any range that is left free, and against the pure element for any added atoms. That with no reservoir has each cell at the potentials that favour it least, of those that the two crystals allow. A relaxation has settled once its forces are under 0.12 eV/Å and the next step promises under 0.03 eV, or once they are under 0.35 eV/Å and two steps have gained under 0.03 eV.", "check_against_measurements": {"summary": "This method failed its comparison with measurements on such contacts. Against 8 published barriers of cleanly laid or reacted contacts on bare 6H-SiC, it was 0.39 eV off (root mean square), and 0.18 eV too high on average. Seven more, on oxygen-covered 3C-SiC, were 0.71 eV too low. Over all 15, the difference between two contacts was 0.51 eV off, which is worse than the 0.41 eV of predicting none, and had the right sign in only 12 of 23 pairs that differ by 0.2 eV or more. Most compounds, and interface energies, are unchecked. The calculated gaps are 0.11 to 0.14 eV under the measured ones in Hara's thesis (Kyoto University). So these values are this method's, and aren't known to be a real contact's.", "properties": {}}, "notes": ["on this polar face the barrier is rough, as the potential's slope in the semiconductor's middle is followed in a straight line to the face", "every interface is clean and at 0 K; the search lets the outer 3 to 4 Å of each crystal mix, which for a reactive metal can take up most or all of the contact, as that may be only 11 Å thick", "the search is short and can miss the lowest arrangement, and the barriers have no image lowering or band bending", "the k-mesh is shifted to leave out the zone's centre, so states at a band's very edge aren't sampled; a negative barrier means that the Fermi level lies in the band, and its size is rough", "VASP supplied the band edges' small steps from the k-mesh to the true extrema, and the spin–orbit shift", "the search could add or remove outer atoms, so the element that meets the contact needn't be the one that usually ends this face"], "electron_barrier_eV": 1.44, "hole_barrier_eV": 1.7, "hse06_band_gap_eV": 3.14, "interface_energy_J_per_m2": 1.7, "interface_energy_with_no_reservoir_J_per_m2": 2.06, "values_are": "means over the cells", "cells_without_a_result": 0, "barrier_standard_error_eV": 0.3, "barrier_standard_error_is": "from these cells' scatter", "chemical_potentials_against_the_elements_eV": {"Si": -0.36, "C": -0.36, "Nb": -0.25, "Au": -0.13}, "cells": [{"contact_face": "(0001)", "contact_strains_percent": [0.8, 0.8], "area_angstrom2": 57.4, "formula": "C56Au30Nb15Si62", "electron_barrier_eV": 1.91, "hole_barrier_eV": 1.23, "interface_energy_J_per_m2": 1.81, "rough_electron_barrier_at_the_opposite_face_eV": 1.54, "k_mesh": [4, 4, 1], "largest_force_eV_per_angstrom": 0.099, "relaxation_settled": true, "thickest_mixed_layer_angstrom": 0.0, "contact_atoms": 45, "contact_atoms_over_3.6_angstrom_from_the_semiconductors": 30, "structure_from_the_learned_potential": {"lattice_angstrom": [[6.152, 5.327, 0.0], [-7.689, 2.664, 0.0], [1.519, 2.677, 36.084]], "species": ["Au", "Au", "Au", "Au", "Au", "Au", "Nb", "Nb", "Nb", "Au", "Au", "Au", "Au", "Au", "Au", "Si", "Si", "Si", "Si", "Si", "Si", "Si", "C", "C", "C", "C", "C", "C", "C", "Si", "Si", "Si", "Si", "Si", "Si", "Si", "C", "C", "C", "C", "C", "C", "C", "Si", "Si", "Si", "Si", "Si", "Si", "Si", "C", "C", "C", "C", "C", "C", "C", "Si", "Si", "Si", "Si", "Si", "Si", "Si", "C", "C", "C", "C", "C", "C", "C", "Si", "Si", "Si", "Si", "Si", "Si", "Si", "C", "C", "C", "C", "C", "C", "C", "Si", "Si", "Si", "Si", "Si", "Si", "Si", "C", "C", "C", "C", "C", "C", "C", "Si", "Si", "Si", "Si", "Si", "Si", "Si", "C", "C", "C", "C", "C", "C", "C", "Si", "Si", "Si", "Si", "Si", "Si", "Si", "C", "C", "C", "C", "C", "C", "C", "Si", "Si", "Si", "Si", "Si", "Si", "Nb", "Nb", "Nb", "Au", "Au", "Au", "Au", "Au", "Au", "Nb", "Nb", "Nb", "Au", "Au", "Au", "Au", "Au", "Au", "Nb", "Nb", "Nb", "Au", "Au", "Au", "Au", "Au", "Au", "Nb", "Nb", "Nb"], "cartesian_positions_angstrom": [[2.563, 6.22, -15.411], [-2.029, 5.318, -15.408], [1.023, 1.754, -15.407], [5.116, 5.322, -15.409], [-4.085, 3.556, -15.408], [0.524, 4.416, -15.405], [0.004, 7.1, -14.155], [3.081, 3.549, -14.134], [-1.534, 2.66, -13.969], [-2.414, 5.244, -12.723], [2.815, 5.939, -12.723], [1.138, 2.132, -12.722], [-4.28, 3.213, -12.715], [5.509, 5.341, -12.716], [0.307, 4.764, -12.712], [1.512, 2.645, -10.41], [3.072, 5.367, -10.41], [-3.042, 5.319, -10.41], [-4.608, 2.69, -10.383], [6.131, 5.323, -10.384], [0.02, 5.317, -10.382], [-1.535, 2.668, -10.445], [3.076, 3.555, -9.85], [-6.164, 3.541, -9.76], [1.535, 6.237, -9.759], [-1.519, 6.213, -9.76], [-3.063, 3.554, -9.752], [-1.542, 0.902, -9.752], [-0.004, 3.546, -9.751], [3.077, 3.554, -7.905], [-6.155, 3.55, -7.863], [1.538, 6.223, -7.862], [-1.532, 6.216, -7.863], [-3.067, 3.552, -7.862], [-1.539, 0.898, -7.863], [-0.004, 3.549, -7.862], [-4.614, 4.446, -7.269], [4.61, 4.44, -7.269], [1.542, 4.439, -7.268], [-3.077, 1.78, -7.246], [-0.0, 1.776, -7.245], [0.0, 7.105, -7.244], [-1.535, 4.442, -7.246], [0.001, 1.777, -5.348], [1.542, 4.44, -5.358], [-4.612, 4.446, -5.359], [4.611, 4.44, -5.359], [-3.076, 1.778, -5.348], [-1.536, 4.442, -5.348], [0.001, 7.106, -5.347], [-6.148, 3.555, -4.724], [3.076, 3.553, -4.725], [-3.076, 3.555, -4.724], [-1.54, 6.219, -4.724], [-1.538, 0.887, -4.724], [0.003, 3.554, -4.724], [1.538, 6.215, -4.724], [-6.152, 3.552, -2.832], [3.076, 3.552, -2.832], [-3.076, 3.552, -2.832], [-1.538, 6.215, -2.832], [-1.538, 0.888, -2.832], [0.0, 3.552, -2.832], [1.538, 6.215, -2.832], [-4.614, 2.664, -2.209], [-3.076, 5.327, -2.209], [-1.538, 2.664, -2.209], [0.0, 5.327, -2.209], [0.0, 0.0, -2.209], [1.538, 2.664, -2.209], [3.076, 5.327, -2.209], [-4.614, 2.664, -0.315], [-3.076, 5.327, -0.315], [-1.538, 2.664, -0.315], [0.0, 5.327, -0.315], [0.0, 0.0, -0.315], [1.538, 2.664, -0.315], [3.076, 5.327, -0.315], [-6.152, 3.552, 0.315], [3.076, 3.552, 0.315], [-3.076, 3.552, 0.315], [-1.538, 6.215, 0.315], [-1.538, 0.888, 0.315], [0.0, 3.552, 0.315], [1.538, 6.215, 0.315], [-6.152, 3.552, 2.203], [3.076, 3.552, 2.203], [-3.076, 3.552, 2.203], [-1.538, 6.215, 2.203], [-1.538, 0.888, 2.203], [0.0, 3.552, 2.203], [1.538, 6.215, 2.203], [0.0, 1.776, 2.826], [1.538, 4.44, 2.826], [-4.614, 4.44, 2.826], [4.614, 4.44, 2.826], [-3.076, 1.776, 2.826], [-1.538, 4.44, 2.826], [0.0, 7.103, 2.826], [-0.004, 1.777, 4.729], [1.541, 4.437, 4.718], [-4.614, 4.439, 4.729], [4.616, 4.442, 4.729], [-3.074, 1.772, 4.729], [-1.542, 4.438, 4.718], [0.0, 7.106, 4.718], [-6.154, 3.556, 5.363], [3.081, 3.55, 5.363], [-3.079, 3.547, 5.365], [-1.534, 6.214, 5.335], [-1.538, 0.887, 5.381], [-0.002, 3.556, 5.335], [1.534, 6.211, 5.334], [0.001, 3.589, 7.225], [-1.505, 6.191, 7.225], [1.501, 6.194, 7.224], [3.088, 3.549, 7.266], [-6.159, 3.559, 7.266], [-3.081, 3.537, 7.268], [-1.539, 0.884, 7.298], [3.05, 5.33, 7.853], [-1.532, 7.964, 7.854], [-4.629, 2.638, 7.851], [1.525, 2.685, 7.852], [-1.52, 2.677, 7.857], [-3.05, 5.323, 7.854], [-0.001, 5.325, 7.889], [-4.935, 2.351, 9.71], [1.436, 3.096, 9.71], [2.646, 5.412, 9.712], [-1.403, 7.574, 9.714], [-2.648, 5.199, 9.713], [-1.235, 2.98, 9.715], [-0.002, 5.33, 10.353], [-1.544, 0.878, 11.28], [-4.62, 4.43, 11.284], [-2.561, 6.146, 12.294], [-4.16, 1.792, 12.3], [0.558, 2.688, 12.304], [-2.017, 3.502, 12.329], [-6.722, 2.641, 12.334], [2.576, 4.481, 12.344], [-0.005, 5.326, 13.711], [-1.544, 0.887, 13.891], [-4.62, 4.439, 13.899], [-2.562, 6.213, 15.128], [0.503, 2.67, 15.131], [-4.112, 1.769, 15.131], [2.553, 4.438, 15.156], [-2.054, 3.554, 15.146], [-6.669, 2.659, 15.151], [-1.546, 0.891, 16.513], [-0.009, 5.331, 16.459], [-4.622, 4.443, 16.52], [-2.569, 6.225, 17.908], [0.492, 2.671, 17.908], [-4.112, 1.771, 17.91], [2.546, 4.438, 17.92], [-2.064, 3.562, 17.914], [-6.67, 2.665, 17.918], [-1.551, 0.894, 19.304], [-0.013, 5.336, 19.357], [-4.627, 4.446, 19.294]]}, "structure_relaxed_in_r2scan": {"lattice_angstrom": [[6.152, 5.327, 0.0], [-7.689, 2.664, 0.0], [1.517, 2.669, 36.175]], "species": ["Au", "Au", "Au", "Au", "Au", "Au", "Nb", "Nb", "Nb", "Au", "Au", "Au", "Au", "Au", "Au", "Si", "Si", "Si", "Si", "Si", "Si", "Si", "C", "C", "C", "C", "C", "C", "C", "Si", "Si", "Si", "Si", "Si", "Si", "Si", "C", "C", "C", "C", "C", "C", "C", "Si", "Si", "Si", "Si", "Si", "Si", "Si", "C", "C", "C", "C", "C", "C", "C", "Si", "Si", "Si", "Si", "Si", "Si", "Si", "C", "C", "C", "C", "C", "C", "C", "Si", "Si", "Si", "Si", "Si", "Si", "Si", "C", "C", "C", "C", "C", "C", "C", "Si", "Si", "Si", "Si", "Si", "Si", "Si", "C", "C", "C", "C", "C", "C", "C", "Si", "Si", "Si", "Si", "Si", "Si", "Si", "C", "C", "C", "C", "C", "C", "C", "Si", "Si", "Si", "Si", "Si", "Si", "Si", "C", "C", "C", "C", "C", "C", "C", "Si", "Si", "Si", "Si", "Si", "Si", "Nb", "Nb", "Nb", "Au", "Au", "Au", "Au", "Au", "Au", "Nb", "Nb", "Nb", "Au", "Au", "Au", "Au", "Au", "Au", "Nb", "Nb", "Nb", "Au", "Au", "Au", "Au", "Au", "Au", "Nb", "Nb", "Nb"], "cartesian_positions_angstrom": [[2.594, 6.206, -15.458], [-2.035, 5.32, -15.468], [1.049, 1.779, -15.464], [5.154, 5.321, -15.456], [-4.082, 3.539, -15.443], [0.527, 4.444, -15.452], [0.014, 7.105, -14.324], [3.101, 3.541, -14.258], [-1.504, 2.657, -14.262], [-2.465, 5.229, -12.746], [2.871, 5.879, -12.736], [1.175, 2.185, -12.741], [-4.276, 3.129, -12.714], [5.59, 5.351, -12.732], [0.269, 4.809, -12.723], [1.519, 2.648, -10.416], [3.072, 5.347, -10.414], [-3.055, 5.318, -10.421], [-4.613, 2.674, -10.389], [6.141, 5.331, -10.396], [0.005, 5.319, -10.393], [-1.541, 2.664, -10.397], [3.075, 3.55, -9.829], [-6.159, 3.544, -9.755], [1.532, 6.224, -9.759], [-1.529, 6.218, -9.764], [-3.071, 3.555, -9.751], [-1.544, 0.893, -9.75], [-0.003, 3.546, -9.749], [3.075, 3.552, -7.904], [-6.156, 3.549, -7.867], [1.534, 6.22, -7.869], [-1.534, 6.217, -7.872], [-3.072, 3.553, -7.862], [-1.541, 0.894, -7.862], [-0.004, 3.549, -7.862], [-4.616, 4.444, -7.258], [4.609, 4.437, -7.26], [1.541, 4.439, -7.259], [-3.079, 1.778, -7.241], [-0.002, 1.775, -7.24], [-0.002, 7.104, -7.24], [-1.537, 4.443, -7.242], [-0.001, 1.775, -5.348], [1.54, 4.439, -5.357], [-4.615, 4.443, -5.357], [4.61, 4.438, -5.358], [-3.078, 1.777, -5.349], [-1.538, 4.442, -5.349], [-0.001, 7.104, -5.349], [-6.151, 3.552, -4.721], [3.075, 3.552, -4.723], [-3.078, 3.553, -4.722], [-1.54, 6.217, -4.722], [-1.54, 0.886, -4.723], [0.001, 3.553, -4.723], [1.537, 6.214, -4.722], [-6.152, 3.552, -2.832], [3.076, 3.552, -2.832], [-3.076, 3.552, -2.832], [-1.538, 6.215, -2.832], [-1.538, 0.888, -2.832], [0.0, 3.552, -2.832], [1.538, 6.215, -2.832], [-4.614, 2.664, -2.209], [-3.076, 5.327, -2.209], [-1.538, 2.664, -2.209], [0.0, 5.327, -2.209], [0.0, 0.0, -2.209], [1.538, 2.664, -2.209], [3.076, 5.327, -2.209], [-4.614, 2.664, -0.315], [-3.076, 5.327, -0.315], [-1.538, 2.664, -0.315], [0.0, 5.327, -0.315], [0.0, 0.0, -0.315], [1.538, 2.664, -0.315], [3.076, 5.327, -0.315], [-6.152, 3.552, 0.315], [3.076, 3.552, 0.315], [-3.076, 3.552, 0.315], [-1.538, 6.215, 0.315], [-1.538, 0.888, 0.315], [0.0, 3.552, 0.315], [1.538, 6.215, 0.315], [-6.152, 3.552, 2.203], [3.076, 3.552, 2.203], [-3.076, 3.552, 2.203], [-1.538, 6.215, 2.203], [-1.538, 0.888, 2.203], [0.0, 3.552, 2.203], [1.538, 6.215, 2.203], [0.0, 1.776, 2.826], [1.538, 4.44, 2.826], [-4.614, 4.44, 2.826], [4.614, 4.44, 2.826], [-3.076, 1.776, 2.826], [-1.538, 4.44, 2.826], [0.0, 7.103, 2.826], [-0.004, 1.776, 4.728], [1.539, 4.438, 4.716], [-4.613, 4.439, 4.726], [4.615, 4.443, 4.728], [-3.074, 1.772, 4.73], [-1.542, 4.439, 4.716], [0.001, 7.105, 4.715], [-6.152, 3.554, 5.357], [3.08, 3.55, 5.357], [-3.08, 3.548, 5.365], [-1.532, 6.215, 5.333], [-1.538, 0.888, 5.379], [-0.004, 3.557, 5.334], [1.534, 6.211, 5.338], [-0.003, 3.591, 7.217], [-1.502, 6.198, 7.217], [1.502, 6.196, 7.224], [3.081, 3.551, 7.251], [-6.156, 3.557, 7.252], [-3.079, 3.546, 7.265], [-1.54, 0.888, 7.295], [3.05, 5.327, 7.856], [-1.528, 7.971, 7.851], [-4.621, 2.639, 7.857], [1.518, 2.681, 7.837], [-1.523, 2.683, 7.866], [-3.051, 5.338, 7.845], [-0.002, 5.327, 7.901], [-4.958, 2.398, 9.715], [1.426, 3.044, 9.695], [2.672, 5.38, 9.711], [-1.422, 7.62, 9.71], [-2.667, 5.255, 9.699], [-1.21, 2.927, 9.727], [-0.003, 5.325, 10.293], [-1.555, 0.858, 11.348], [-4.602, 4.472, 11.328], [-2.57, 6.156, 12.359], [-4.159, 1.814, 12.269], [0.565, 2.691, 12.338], [-2.01, 3.508, 12.289], [-6.725, 2.652, 12.347], [2.572, 4.496, 12.366], [-0.004, 5.329, 13.809], [-1.526, 0.895, 13.944], [-4.634, 4.434, 13.928], [-2.564, 6.223, 15.164], [0.5, 2.665, 15.153], [-4.102, 1.766, 15.112], [2.557, 4.432, 15.163], [-2.06, 3.56, 15.123], [-6.66, 2.663, 15.152], [-1.541, 0.884, 16.538], [-0.003, 5.324, 16.451], [-4.623, 4.443, 16.532], [-2.564, 6.219, 17.942], [0.502, 2.664, 17.934], [-4.104, 1.772, 17.919], [2.555, 4.439, 17.933], [-2.053, 3.559, 17.922], [-6.663, 2.662, 17.927], [-1.545, 0.89, 19.227], [0.002, 5.329, 19.284], [-4.613, 4.437, 19.195]]}}, {"contact_face": "(10-10)", "contact_strains_percent": [-1.0, -2.9], "area_angstrom2": 24.6, "formula": "C24Au13Nb6Si27", "electron_barrier_eV": 1.53, "hole_barrier_eV": 1.61, "interface_energy_J_per_m2": 1.73, "rough_electron_barrier_at_the_opposite_face_eV": 1.74, "k_mesh": [6, 6, 1], "largest_force_eV_per_angstrom": 0.086, "relaxation_settled": true, "thickest_mixed_layer_angstrom": 0.0, "contact_atoms": 19, "contact_atoms_over_3.6_angstrom_from_the_semiconductors": 12, "structure_from_the_learned_potential": {"lattice_angstrom": [[4.614, 2.664, 0.0], [-4.614, 2.664, 0.0], [0.372, 1.54, 35.677]], "species": ["Nb", "Nb", "Au", "Au", "Au", "Si", "Si", "Si", "Si", "C", "C", "C", "Si", "Si", "Si", "C", "C", "C", "Si", "Si", "Si", "C", "C", "C", "Si", "Si", "Si", "C", "C", "C", "Si", "Si", "Si", "C", "C", "C", "Si", "Si", "Si", "C", "C", "C", "Si", "Si", "Si", "C", "C", "C", "Si", "Si", "Si", "C", "C", "C", "Si", "Si", "Au", "Au", "Nb", "Nb", "Au", "Au", "Au", "Au", "Nb", "Nb", "Au", "Au", "Au", "Au"], "cartesian_positions_angstrom": [[1.238, 3.862, -15.511], [3.444, 2.357, -15.513], [-0.704, 2.2, -14.205], [1.9, 2.726, -12.902], [0.128, 4.993, -12.899], [-2.212, 3.054, -12.606], [-4.589, 2.66, -10.428], [1.559, 2.652, -10.428], [-1.556, 2.678, -10.369], [0.009, 3.543, -9.788], [-1.523, 0.89, -9.786], [1.526, 0.899, -9.729], [0.005, 3.551, -7.883], [3.082, 3.552, -7.883], [1.534, 0.894, -7.861], [1.541, 4.437, -7.257], [-1.532, 4.442, -7.257], [-0.004, 1.781, -7.247], [-0.002, 1.779, -5.353], [1.538, 4.439, -5.357], [-1.536, 4.442, -5.357], [1.538, 0.889, -4.726], [-1.539, 0.889, -4.722], [0.0, 3.554, -4.722], [1.538, 0.888, -2.832], [-1.538, 0.888, -2.832], [0.0, 3.552, -2.832], [-1.538, 2.664, -2.209], [0.0, 0.0, -2.209], [1.538, 2.664, -2.209], [-1.538, 2.664, -0.315], [0.0, 0.0, -0.315], [1.538, 2.664, -0.315], [1.538, 0.888, 0.315], [-1.538, 0.888, 0.315], [0.0, 3.552, 0.315], [1.538, 0.888, 2.203], [-1.538, 0.888, 2.203], [0.0, 3.552, 2.203], [0.0, 1.776, 2.826], [1.538, 4.44, 2.826], [-1.538, 4.44, 2.826], [0.002, 1.782, 4.724], [1.532, 4.433, 4.724], [-1.534, 4.436, 4.718], [1.541, 0.884, 5.339], [-1.534, 0.884, 5.339], [-0.008, 3.555, 5.389], [1.548, 0.907, 7.218], [3.062, 3.528, 7.219], [0.01, 3.543, 7.314], [1.546, 2.656, 7.823], [-1.563, 2.629, 7.872], [0.015, 0.035, 7.874], [-1.811, 2.247, 9.708], [0.229, 0.447, 9.71], [1.54, 2.667, 10.08], [-0.77, 3.997, 11.002], [-0.793, 1.338, 11.981], [-3.09, 2.684, 11.981], [1.51, 2.682, 13.027], [-0.798, 4.013, 13.668], [-2.027, 1.881, 14.744], [0.434, 0.817, 14.741], [2.662, 2.015, 16.154], [0.359, 3.347, 16.146], [-1.992, 1.924, 17.49], [0.413, 0.762, 17.489], [-0.849, 4.042, 18.751], [1.455, 2.71, 19.212]]}, "structure_relaxed_in_r2scan": {"lattice_angstrom": [[4.614, 2.664, 0.0], [-4.614, 2.664, 0.0], [0.384, 1.525, 35.664]], "species": ["Nb", "Nb", "Au", "Au", "Au", "Si", "Si", "Si", "Si", "C", "C", "C", "Si", "Si", "Si", "C", "C", "C", "Si", "Si", "Si", "C", "C", "C", "Si", "Si", "Si", "C", "C", "C", "Si", "Si", "Si", "C", "C", "C", "Si", "Si", "Si", "C", "C", "C", "Si", "Si", "Si", "C", "C", "C", "Si", "Si", "Si", "C", "C", "C", "Si", "Si", "Au", "Au", "Nb", "Nb", "Au", "Au", "Au", "Au", "Nb", "Nb", "Au", "Au", "Au", "Au"], "cartesian_positions_angstrom": [[1.217, 3.863, -15.493], [3.432, 2.393, -15.5], [-0.665, 2.188, -14.173], [1.911, 2.717, -12.914], [0.138, 4.984, -12.911], [-2.196, 3.042, -12.577], [-4.592, 2.655, -10.428], [1.557, 2.65, -10.429], [-1.558, 2.675, -10.347], [0.008, 3.542, -9.784], [-1.525, 0.886, -9.784], [1.522, 0.897, -9.726], [0.004, 3.548, -7.882], [3.081, 3.551, -7.881], [1.529, 0.894, -7.858], [1.539, 4.437, -7.253], [-1.535, 4.44, -7.253], [-0.005, 1.78, -7.239], [-0.003, 1.778, -5.35], [1.538, 4.437, -5.355], [-1.536, 4.441, -5.356], [1.538, 0.888, -4.724], [-1.539, 0.888, -4.719], [-0.001, 3.554, -4.719], [1.538, 0.888, -2.832], [-1.538, 0.888, -2.832], [0.0, 3.552, -2.832], [-1.538, 2.664, -2.209], [0.0, 0.0, -2.209], [1.538, 2.664, -2.209], [-1.538, 2.664, -0.315], [0.0, 0.0, -0.315], [1.538, 2.664, -0.315], [1.538, 0.888, 0.315], [-1.538, 0.888, 0.315], [0.0, 3.552, 0.315], [1.538, 0.888, 2.203], [-1.538, 0.888, 2.203], [0.0, 3.552, 2.203], [0.0, 1.776, 2.826], [1.538, 4.44, 2.826], [-1.538, 4.44, 2.826], [0.001, 1.784, 4.725], [1.531, 4.435, 4.725], [-1.534, 4.438, 4.717], [1.542, 0.886, 5.337], [-1.534, 0.886, 5.337], [-0.011, 3.558, 5.39], [1.548, 0.906, 7.212], [3.066, 3.535, 7.212], [0.009, 3.547, 7.318], [1.551, 2.656, 7.816], [-1.568, 2.626, 7.876], [0.018, 0.046, 7.875], [-1.838, 2.222, 9.698], [0.229, 0.482, 9.698], [1.535, 2.664, 10.031], [-0.775, 4.0, 10.965], [-0.796, 1.343, 11.948], [-3.097, 2.682, 11.942], [1.506, 2.683, 13.051], [-0.803, 4.012, 13.624], [-2.01, 1.888, 14.741], [0.435, 0.796, 14.737], [2.667, 2.013, 16.168], [0.358, 3.342, 16.157], [-1.985, 1.959, 17.483], [0.388, 0.74, 17.479], [-0.823, 4.029, 18.81], [1.475, 2.7, 19.12]]}}, {"contact_face": "(11-20)", "contact_strains_percent": [-2.9, -4.8], "area_angstrom2": 41.0, "formula": "C40Au22Nb12Si45", "electron_barrier_eV": 0.88, "hole_barrier_eV": 2.25, "interface_energy_J_per_m2": 1.56, "rough_electron_barrier_at_the_opposite_face_eV": 1.64, "k_mesh": [6, 4, 1], "largest_force_eV_per_angstrom": 0.116, "relaxation_settled": true, "thickest_mixed_layer_angstrom": 0.0, "contact_atoms": 34, "contact_atoms_over_3.6_angstrom_from_the_semiconductors": 23, "structure_from_the_learned_potential": {"lattice_angstrom": [[4.614, 2.664, 0.0], [-6.152, 5.327, 0.0], [3.938, -0.75, 36.385]], "species": ["Au", "Au", "Nb", "Nb", "Au", "Au", "Nb", "Au", "Au", "Au", "Au", "Nb", "Si", "Si", "Si", "Si", "Si", "C", "C", "C", "C", "C", "Si", "Si", "Si", "Si", "Si", "C", "C", "C", "C", "C", "Si", "Si", "Si", "Si", "Si", "C", "C", "C", "C", "C", "Si", "Si", "Si", "Si", "Si", "C", "C", "C", "C", "C", "Si", "Si", "Si", "Si", "Si", "C", "C", "C", "C", "C", "Si", "Si", "Si", "Si", "Si", "C", "C", "C", "C", "C", "Si", "Si", "Si", "Si", "Si", "C", "C", "C", "C", "C", "Si", "Si", "Si", "Si", "Si", "C", "C", "C", "C", "C", "Si", "Si", "Si", "Si", "Si", "Au", "Au", "Nb", "Nb", "Au", "Au", "Au", "Nb", "Au", "Nb", "Nb", "Nb", "Au", "Au", "Au", "Au", "Nb", "Nb", "Au", "Au", "Au", "Au"], "cartesian_positions_angstrom": [[-5.833, 5.253, -15.259], [0.103, 5.638, -15.282], [2.504, 4.118, -15.253], [0.2, 2.778, -15.254], [-3.529, 6.602, -15.208], [-2.197, 4.306, -15.195], [-4.001, 4.796, -13.033], [-0.279, 0.87, -12.745], [0.608, 4.658, -12.754], [1.955, 2.314, -12.752], [-1.634, 3.202, -12.749], [-1.794, 6.073, -12.775], [-3.134, 5.296, -10.444], [0.021, 0.05, -10.416], [0.053, 5.322, -10.418], [-1.533, 2.704, -10.368], [1.574, 2.651, -10.366], [-1.546, 6.212, -9.901], [3.087, 3.578, -9.757], [0.027, 3.55, -9.758], [-3.072, 3.556, -9.722], [-4.61, 6.219, -9.721], [-1.543, 6.215, -7.928], [3.081, 3.56, -7.863], [0.009, 3.555, -7.864], [-3.078, 3.552, -7.856], [-4.616, 6.217, -7.855], [-3.067, 7.103, -7.267], [-1.536, 4.451, -7.268], [-4.628, 4.434, -7.262], [0.001, 1.783, -7.24], [1.542, 4.441, -7.24], [0.0, 1.779, -5.347], [-4.62, 4.437, -5.357], [-3.07, 7.102, -5.359], [1.54, 4.44, -5.347], [-1.537, 4.448, -5.359], [1.541, 0.888, -4.727], [-3.075, 3.556, -4.727], [-1.538, 6.217, -4.721], [3.077, 3.55, -4.722], [-0.003, 3.556, -4.722], [1.538, 0.888, -2.832], [-3.076, 3.552, -2.832], [-1.538, 6.215, -2.832], [3.076, 3.552, -2.832], [0.0, 3.552, -2.832], [-3.076, 5.327, -2.209], [-1.538, 2.664, -2.209], [0.0, 5.327, -2.209], [0.0, 0.0, -2.209], [1.538, 2.664, -2.209], [-3.076, 5.327, -0.315], [-1.538, 2.664, -0.315], [0.0, 5.327, -0.315], [0.0, 0.0, -0.315], [1.538, 2.664, -0.315], [1.538, 0.888, 0.315], [-3.076, 3.552, 0.315], [-1.538, 6.215, 0.315], [3.076, 3.552, 0.315], [0.0, 3.552, 0.315], [1.538, 0.888, 2.203], [-3.076, 3.552, 2.203], [-1.538, 6.215, 2.203], [3.076, 3.552, 2.203], [0.0, 3.552, 2.203], [0.0, 1.776, 2.826], [-4.614, 4.44, 2.826], [-3.076, 7.103, 2.826], [1.538, 4.44, 2.826], [-1.538, 4.44, 2.826], [-0.005, 1.777, 4.722], [-4.615, 4.437, 4.708], [-3.073, 7.104, 4.716], [1.538, 4.434, 4.721], [-1.536, 4.443, 4.716], [1.537, 0.887, 5.335], [-3.075, 3.549, 5.338], [-1.536, 6.218, 5.358], [3.075, 3.547, 5.38], [-0.002, 3.553, 5.372], [-3.08, 3.56, 7.207], [-4.609, 6.204, 7.203], [-1.534, 6.221, 7.246], [-0.004, 3.56, 7.263], [3.079, 3.536, 7.275], [-3.067, 5.331, 7.837], [-1.553, 2.671, 7.866], [1.525, 2.635, 7.875], [0.002, 5.342, 7.875], [-6.134, 5.326, 7.888], [-3.308, 5.182, 9.707], [-1.711, 2.581, 9.72], [1.332, 2.448, 9.739], [0.2, 5.626, 9.739], [-5.758, 5.383, 9.755], [-2.886, 7.138, 11.192], [-1.536, 4.434, 11.368], [1.443, 4.28, 11.529], [-0.235, 1.835, 11.702], [-4.565, 3.933, 12.678], [2.208, 2.585, 13.718], [-2.533, 5.619, 13.895], [-2.351, 2.746, 13.997], [0.311, 0.582, 14.071], [-0.095, 4.114, 14.037], [-4.312, 6.046, 16.423], [-2.021, 7.356, 16.45], [0.375, 5.934, 16.159], [-1.885, 4.516, 16.333], [1.724, 3.595, 16.291], [-0.553, 2.21, 16.242], [-0.088, 4.034, 18.73], [-2.388, 2.706, 18.732], [0.036, 1.168, 18.704], [2.325, 2.533, 18.747], [-4.792, 4.201, 18.721], [-2.51, 5.572, 18.747]]}, "structure_relaxed_in_r2scan": {"lattice_angstrom": [[4.614, 2.664, 0.0], [-6.152, 5.327, 0.0], [3.963, -0.902, 36.386]], "species": ["Au", "Au", "Nb", "Nb", "Au", "Au", "Nb", "Au", "Au", "Au", "Au", "Nb", "Si", "Si", "Si", "Si", "Si", "C", "C", "C", "C", "C", "Si", "Si", "Si", "Si", "Si", "C", "C", "C", "C", "C", "Si", "Si", "Si", "Si", "Si", "C", "C", "C", "C", "C", "Si", "Si", "Si", "Si", "Si", "C", "C", "C", "C", "C", "Si", "Si", "Si", "Si", "Si", "C", "C", "C", "C", "C", "Si", "Si", "Si", "Si", "Si", "C", "C", "C", "C", "C", "Si", "Si", "Si", "Si", "Si", "C", "C", "C", "C", "C", "Si", "Si", "Si", "Si", "Si", "C", "C", "C", "C", "C", "Si", "Si", "Si", "Si", "Si", "Au", "Au", "Nb", "Nb", "Au", "Au", "Au", "Nb", "Au", "Nb", "Nb", "Nb", "Au", "Au", "Au", "Au", "Nb", "Nb", "Au", "Au", "Au", "Au"], "cartesian_positions_angstrom": [[-5.811, 5.29, -15.242], [0.099, 5.657, -15.262], [2.52, 4.14, -15.218], [0.214, 2.807, -15.218], [-3.5, 6.636, -15.206], [-2.193, 4.317, -15.204], [-3.939, 4.856, -12.991], [-0.244, 0.908, -12.726], [0.671, 4.704, -12.743], [1.987, 2.347, -12.754], [-1.581, 3.25, -12.751], [-1.707, 6.128, -12.844], [-3.149, 5.28, -10.462], [0.009, 0.047, -10.425], [0.051, 5.306, -10.429], [-1.537, 2.692, -10.377], [1.563, 2.64, -10.375], [-1.546, 6.205, -9.884], [3.075, 3.569, -9.749], [0.02, 3.538, -9.748], [-3.074, 3.544, -9.715], [-4.616, 6.212, -9.714], [-1.544, 6.208, -7.921], [3.075, 3.557, -7.864], [0.008, 3.544, -7.864], [-3.079, 3.546, -7.857], [-4.618, 6.208, -7.857], [-3.07, 7.098, -7.258], [-1.536, 4.443, -7.257], [-4.627, 4.428, -7.249], [-0.002, 1.774, -7.228], [1.538, 4.435, -7.228], [-0.002, 1.774, -5.347], [-4.622, 4.433, -5.357], [-3.071, 7.099, -5.359], [1.537, 4.436, -5.346], [-1.538, 4.443, -5.358], [1.539, 0.885, -4.72], [-3.076, 3.552, -4.72], [-1.54, 6.213, -4.715], [3.075, 3.546, -4.715], [-0.003, 3.551, -4.714], [1.538, 0.888, -2.832], [-3.076, 3.552, -2.832], [-1.538, 6.215, -2.832], [3.076, 3.552, -2.832], [0.0, 3.552, -2.832], [-3.076, 5.327, -2.209], [-1.538, 2.664, -2.209], [0.0, 5.327, -2.209], [0.0, 0.0, -2.209], [1.538, 2.664, -2.209], [-3.076, 5.327, -0.315], [-1.538, 2.664, -0.315], [0.0, 5.327, -0.315], [0.0, 0.0, -0.315], [1.538, 2.664, -0.315], [1.538, 0.888, 0.315], [-3.076, 3.552, 0.315], [-1.538, 6.215, 0.315], [3.076, 3.552, 0.315], [0.0, 3.552, 0.315], [1.538, 0.888, 2.203], [-3.076, 3.552, 2.203], [-1.538, 6.215, 2.203], [3.076, 3.552, 2.203], [0.0, 3.552, 2.203], [0.0, 1.776, 2.826], [-4.614, 4.44, 2.826], [-3.076, 7.103, 2.826], [1.538, 4.44, 2.826], [-1.538, 4.44, 2.826], [-0.007, 1.787, 4.723], [-4.618, 4.448, 4.71], [-3.074, 7.116, 4.718], [1.535, 4.444, 4.724], [-1.538, 4.453, 4.72], [1.536, 0.9, 5.327], [-3.078, 3.561, 5.335], [-1.54, 6.231, 5.356], [3.072, 3.56, 5.376], [-0.005, 3.564, 5.37], [-3.08, 3.579, 7.207], [-4.61, 6.23, 7.196], [-1.541, 6.243, 7.25], [-0.008, 3.576, 7.268], [3.074, 3.561, 7.278], [-3.075, 5.35, 7.831], [-1.559, 2.694, 7.877], [1.525, 2.658, 7.873], [-0.001, 5.364, 7.862], [-6.132, 5.357, 7.873], [-3.341, 5.244, 9.705], [-1.724, 2.604, 9.744], [1.347, 2.489, 9.746], [0.193, 5.61, 9.725], [-5.753, 5.472, 9.737], [-2.818, 7.199, 11.16], [-1.552, 4.523, 11.301], [1.404, 4.326, 11.519], [-0.247, 1.888, 11.712], [-4.61, 3.888, 12.9], [2.273, 2.467, 13.64], [-2.506, 5.485, 13.935], [-2.315, 2.627, 14.003], [0.237, 0.674, 14.085], [-0.073, 3.936, 14.004], [-4.269, 5.903, 16.366], [-1.98, 7.224, 16.402], [0.429, 5.772, 16.215], [-1.852, 4.402, 16.356], [1.755, 3.434, 16.252], [-0.545, 2.092, 16.315], [-0.052, 3.903, 18.728], [-2.347, 2.587, 18.731], [0.087, 1.045, 18.733], [2.371, 2.416, 18.733], [-4.774, 4.074, 18.742], [-2.492, 5.446, 18.768]]}}], "notes_on_the_results": {"notes": ["the search could add or remove atoms at the chemical potentials given, as if from a reservoir, and the interface energy includes what that gained; had the two crystals been their only source, with pure elements left over, the same cells would give 2.06 J/m², or less if those elements reacted in turn"]}, "run_times": ["structure search with the learned potential PET-MAD, 3 runs (70 to 163 atoms): 769 to 1,114 s each on 16 vCPUs (AMD EPYC).", "r²SCAN relaxation in our DFT code, 3 runs (70 to 163 atoms): 68 to 491 s each on 16 vCPUs (AMD EPYC, Intel Xeon).", "r²SCAN single point in our DFT code (163 atoms): 676 s on 16 vCPUs (Intel Xeon).", "r²SCAN single point in our DFT code, 2 runs (70 to 119 atoms): 87 to 280 s each on 16 vCPUs (Intel Xeon)."]}